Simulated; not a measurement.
{"formula": "Li2CaTa2O7", "space_group": "Cmcm", "property": "effective masses", "method": {"name": "r²SCAN without spin–orbit coupling or phonons, as the bare bands' conductivity masses, averaged over each edge's carriers at 300 K", "program": "The DFT code and BoltzTraP2 26.3.1", "known_error": "We have no test on bands as narrow as its holes', whose masses depend strongly on the functional, and whose real carriers often hop as small polarons, while in our tests the electrons' masses of 12 semiconductors were 8% off HSE06's."}, "notes": ["A carrier's mass is the harmonic mean over directions.", "The distance to the next band is the least at one k-point, among the states within 0.1 eV of the edge.", "Values are capped at 50 mₑ. A heavier mass is only rough, and the interpolation's noise can make it far too light.", "Coordinates of k are in the reciprocal axes of the conventional cell.", "The remaining notes are on the crystal's structure and ground state.", "A real form can lie above another if it is made at high pressure or temperature. DFT can also misrank two forms, as r²SCAN puts rutile above anatase, and hcp Co above bcc.", "In a wide-gap oxide of Ti, V, Nb, Ta, Mo or W, the gap in r²SCAN is typically 0 to 15% below the measured edge of absorption, by our tests."], "caution": "The crystal's structure or ground state is in some doubt; see the notes after the results.", "values": {"electron_mass_mₑ": 0.56, "electron_masses_by_direction_mₑ": {"along c": 0.34, "along b": 0.41, "along a": "over 50"}, "electron_density_of_states_mass_mₑ": 1.4, "effective_density_of_conduction_states_at_300_K_per_cm3": 4.3e+19, "conduction_bottom_at": "zone-boundary point k = (1, 0, 0)", "distance_to_the_next_conduction_band_eV": 0.06, "hole_mass_mₑ": 4.8, "hole_masses_by_direction_mₑ": {"along c": 3.7, "along a": 5.0, "along b": 6.4}, "hole_density_of_states_mass_mₑ": 7.4, "effective_density_of_valence_states_at_300_K_per_cm3": 5.1e+20, "valence_top_at": "zone-boundary point k = (1, 0, 0)", "distance_to_the_next_valence_band_eV": 0.0}, "structure": {"cell": {"a": 18.077, "b": 5.511, "c": 5.529}, "sites": [["Li", "8e", 0.237, 0, 0], ["Ca", "4c", 0, 0.2499, 0.25], ["Ta", "8g", 0.1127, 0.7461, 0.25], ["O", "4c", 0, 0.8312, 0.25], ["O", "8e", 0.1198, 0, 0], ["O", "8e", 0.4158, 0, 0], ["O", "8g", 0.2147, 0.6961, 0.25]], "relaxed_in": "r²SCAN", "starting_structure": "a calculated one from the Materials Project"}, "ground_state": {"method": "r²SCAN", "program": "dft", "energy_above_hull_meV_per_atom": 6, "magnetic_order": "none"}, "notes_on_the_results": {"notes": ["Electrons, whose edge lies at the zone-boundary point k = (1, 0, 0): 0.34 mₑ along c, 0.41 along b and 770 along a, with a harmonic mean of 0.56. Their density-of-states mass, with all bands and valleys, is 1.43 mₑ. At the edge's own wavevector, the next band lies 0.07 eV higher. Among the states within 0.1 eV of the edge, that vertical distance falls to about 0.06 eV.", "The remaining notes are on the crystal's structure and ground state.", "The crystal lies 6 meV per atom above another structure of this formula, one from the Materials Project in space group Pnma."]}, "run_times": {"this_property": ["r²SCAN single point with band energies, 6 runs (24 atoms, 36 k-points): from 10 s (bands at 50 k-points) to 25 s (bands at 320 k-points) on 16 vCPUs (AMD EPYC), summing to 1.9 min.", "BoltzTraP2, band interpolation and Boltzmann transport (24 atoms, 10 bands, 708 irreducible k-points): 32 s on 4 vCPUs (AMD EPYC).", "Together these used 33 vCPU-minutes."]}}